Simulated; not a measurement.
{"formula": "Sc2Ti3TaN6", "space_group": "C2/m", "property": "electric field gradients and quadrupole couplings", "method": {"name": "r²SCAN", "program": "dft", "known_error": "In our tests on 74 crystals, 83 quadrupole couplings of various elements lay typically 10% from the measured ones, and within 25% four times in five, though small ones can be far off."}, "notes": ["The gradients are for atoms at rest. Vzz is the tensor's principal value of largest size. A coupling is the size of eQVzz/h, for the isotope's tabulated quadrupole moment Q (Stone, IAEA, INDC(NDS)-0833, 2021). A site's number counts its element's sites in the structure's order.", "Spin–orbit coupling is left out, which can move the gradients at and beside Ta. In our tests it moved some heavy elements' by next to nothing, and Bi's in Bi₂Se₃ by over half."], "values": {"sites": {"Sc": {"Vzz_1e21_V_per_m2": -0.34, "asymmetry": 0.63, "Vzz_axis": "at 25° to its shortest bond (to N)", "isotope": "45Sc", "quadrupole_coupling_size_MHz": 1.82, "highest_NQR_line_MHz": 0.374}, "Ti1": {"Vzz_1e21_V_per_m2": 1.72, "asymmetry": 0.26, "isotope": "49Ti", "quadrupole_coupling_size_MHz": 10.3, "highest_NQR_line_MHz": 2.19}, "Ti2": {"Vzz_1e21_V_per_m2": -0.85, "asymmetry": 0.55, "isotope": "49Ti", "quadrupole_coupling_size_MHz": 5.08, "highest_NQR_line_MHz": 1.06}, "Ta": {"Vzz_1e21_V_per_m2": 3.18, "asymmetry": 0.38, "isotope": "181Ta", "quadrupole_coupling_size_MHz": 244, "highest_NQR_line_MHz": 51.4}, "N1": {"Vzz_1e21_V_per_m2": 0.56, "asymmetry": 0.11, "isotope": "14N", "quadrupole_coupling_size_MHz": 0.276, "highest_NQR_line_MHz": 0.215}, "N2": {"Vzz_1e21_V_per_m2": 0.47, "asymmetry": 0.3, "isotope": "14N", "quadrupole_coupling_size_MHz": 0.231, "highest_NQR_line_MHz": 0.191}}}, "structure": {"cell": {"a": 5.312, "b": 9.199, "c": 5.307, "beta": 109.52}, "sites": [["Sc", "4g", 0, 0.1665, 0], ["Ti", "2c", 0, 0, 0.5], ["Ti", "4h", 0, 0.3291, 0.5], ["Ta", "2b", 0, 0.5, 0], ["N", "4i", 0.2575, 0, 0.2615], ["N", "8j", 0.2496, 0.1649, 0.744]], "relaxed_in": "r²SCAN", "starting_structure": "a calculated one from the Alexandria database"}, "ground_state": {"method": "r²SCAN", "program": "dft", "energy_above_hull_meV_per_atom": 54, "magnetic_order": "none"}, "notes_on_the_results": {"notes": ["At Ti1, Ti2, Ta, N1 and N2, a coarser mesh of k-points may change the gradient by up to a quarter, or by 0.04 × 10²¹ V/m² where it is small."]}, "run_times": {"this_property": ["r²SCAN single point with electric field gradients, 2 runs (12 atoms): 12 s (768 k-points) and 26 s (12×12×12 k-mesh) on 16 vCPUs (AMD EPYC)."]}}